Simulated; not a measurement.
{"material": "WIr₃ on 3C-SiC(110)", "family": "contacts to silicon carbide", "design": {"semiconductor": "3C-SiC", "face": "(110)", "contact": "WIr3"}, "name": "WIr₃ on 3C-SiC(110)", "semiconductor": "3C-SiC", "semiconductor_face": "(110)", "contact": "WIr3", "contact_structure": "relaxed from COD 1538094", "contact_space_group": "P6_3/mmc", "spin": "none, so any magnetic order is left out", "terminating_element": null, "segregated_element": null, "method": "Periodic cells of alternating semiconductor and contact, each with two interfaces and its own orientation of the contact, which takes the strain. The learned potential PET-MAD chose each cell's endings and arrangement. Our DFT code then relaxed all but the semiconductor's middle in r²SCAN (PAW, 480 eV). A barrier joins r²SCAN's Fermi level to the bulk's HSE06 band edges through the electrostatic potential in that middle, with spin–orbit coupling in the valence edge. It and the interface energy are means of the cell's two interfaces. The interface energy is against the bulk semiconductor and the strained contact, whose strain energy is the learned potential's, at the chemical potentials given, which are in the middle of any range that is left free, and against the pure element for any added atoms. That with no reservoir has each cell at the potentials that favour it least, of those that the two crystals allow. A relaxation has settled once its forces are under 0.12 eV/Å and the next step promises under 0.03 eV, or once they are under 0.35 eV/Å and two steps have gained under 0.03 eV.", "check_against_measurements": {"summary": "This method failed its comparison with measurements on such contacts. Against 8 published barriers of cleanly laid or reacted contacts on bare 6H-SiC, it was 0.39 eV off (root mean square), and 0.18 eV too high on average. Seven more, on oxygen-covered 3C-SiC, were 0.71 eV too low. Over all 15, the difference between two contacts was 0.51 eV off, which is worse than the 0.41 eV of predicting none, and had the right sign in only 12 of 23 pairs that differ by 0.2 eV or more. Most compounds, and interface energies, are unchecked. The calculated gaps are 0.11 to 0.14 eV under the measured ones in Hara's thesis (Kyoto University). So these values are this method's, and aren't known to be a real contact's.", "properties": {}}, "notes": ["with one cell, the barrier is that of the arrangement found, and another search could give a different one", "every interface is clean and at 0 K; the search lets the outer 3 to 4 Å of each crystal mix, which for a reactive metal can take up most or all of the contact, as that may be only 11 Å thick", "the search is short and can miss the lowest arrangement, and the barriers have no image lowering or band bending", "the k-mesh is shifted to leave out the zone's centre, so states at a band's very edge aren't sampled; a negative barrier means that the Fermi level lies in the band, and its size is rough", "VASP supplied the band edges' small steps from the k-mesh to the true extrema, and the spin–orbit shift"], "electron_barrier_eV": 0.85, "hole_barrier_eV": 1.37, "hse06_band_gap_eV": 2.22, "interface_energy_J_per_m2": 2.05, "interface_energy_with_no_reservoir_J_per_m2": 2.1, "values_are": "means over the cells", "cells_without_a_result": 0, "barrier_standard_error_eV": 0.27, "barrier_standard_error_is": "from the 0.27 eV by which such a contact's cells usually scatter", "chemical_potentials_against_the_elements_eV": {"Si": -0.36, "C": -0.36, "W": -0.73, "Ir": -0.24}, "cells": [{"contact_face": "(20-21)", "contact_strains_percent": [3.6, -6.1], "area_angstrom2": 53.6, "formula": "C55Ir42Si56W14", "electron_barrier_eV": 0.85, "hole_barrier_eV": 1.37, "interface_energy_J_per_m2": 2.05, "rough_electron_barriers_at_the_semiconductors_upper_and_lower_faces_from_the_field_in_its_middle_eV": [0.72, 0.99], "k_mesh": [6, 4, 1], "largest_force_eV_per_angstrom": 0.061, "relaxation_settled": true, "thickest_mixed_layer_angstrom": 0.0, "contact_atoms": 56, "contact_atoms_over_3.6_angstrom_from_the_semiconductors": 40, "structure_from_the_learned_potential": {"lattice_angstrom": [[3.079, 4.354, 0.0], [-9.236, 4.354, 0.0], [-0.942, -0.126, 36.898]], "species": ["W", "Ir", "Ir", "Ir", "Ir", "W", "Ir", "Ir", "Ir", "Ir", "Ir", "Ir", "Ir", "W", "Ir", "W", "Si", "Si", "C", "Si", "C", "Si", "C", "C", "Si", "C", "Si", "C", "Si", "C", "C", "Si", "Si", "C", "Si", "C", "Si", "C", "Si", "C", "Si", "C", "Si", "C", "Si", "C", "Si", "C", "Si", "C", "Si", "C", "Si", "C", "Si", "C", "Si", "C", "Si", "C", "Si", "C", "Si", "C", "Si", "C", "Si", "C", "Si", "C", "Si", "C", "Si", "C", "Si", "C", "Si", "C", "Si", "C", "Si", "C", "Si", "C", "Si", "C", "Si", "C", "Si", "C", "Si", "C", "Si", "C", "Si", "C", "Si", "Si", "C", "Si", "C", "C", "C", "Si", "C", "Si", "C", "Si", "Si", "C", "Si", "C", "C", "Si", "Si", "C", "C", "C", "Si", "Si", "C", "Si", "C", "C", "Si", "Si", "Si", "Ir", "W", "Ir", "Ir", "W", "Ir", "Ir", "Ir", "Ir", "Ir", "Ir", "W", "Ir", "Ir", "Ir", "W", "Ir", "W", "Ir", "Ir", "Ir", "Ir", "W", "Ir", "Ir", "W", "Ir", "Ir", "Ir", "Ir", "W", "Ir", "Ir", "W", "Ir", "Ir", "Ir", "Ir", "W", "Ir"], "cartesian_positions_angstrom": [[-6.44, 5.034, -12.93], [-0.277, 5.092, -12.97], [-1.84, 2.926, -12.925], [-4.935, 7.248, -12.844], [0.198, 1.157, -12.697], [-2.861, 5.502, -12.48], [-4.425, 3.344, -12.524], [1.701, 3.383, -12.495], [-1.664, 1.208, -10.783], [-4.829, 5.486, -10.717], [-7.479, 5.803, -10.612], [-6.375, 3.341, -10.619], [-1.195, 5.854, -10.555], [-0.162, 3.421, -10.486], [-2.78, 3.682, -10.441], [-5.928, 8.088, -10.359], [-4.599, 6.473, -8.495], [-1.586, 2.111, -8.506], [-6.179, 3.214, -8.45], [-7.663, 6.563, -8.421], [-0.015, 3.232, -8.442], [-4.619, 2.232, -8.394], [-3.056, 3.266, -8.401], [-6.114, 7.649, -8.384], [-6.166, 4.349, -6.98], [-1.542, 1.054, -6.933], [-0.016, 4.347, -6.946], [-4.629, 5.413, -6.929], [-3.067, 4.368, -6.933], [-7.686, 5.45, -6.908], [-1.533, 5.437, -6.902], [0.015, 0.024, -6.905], [-4.618, 6.528, -5.4], [-6.161, 3.267, -5.404], [-1.538, 6.537, -5.382], [-3.077, 3.269, -5.386], [-7.691, 6.541, -5.379], [-6.152, 7.624, -5.376], [-1.544, 2.176, -5.397], [-0.002, 3.263, -5.39], [-6.157, 4.354, -3.848], [-4.618, 5.442, -3.848], [-3.079, 4.354, -3.848], [-1.539, 5.442, -3.848], [-9.236, 4.354, -3.848], [-7.696, 5.442, -3.848], [0.0, 4.354, -3.848], [-1.539, 1.088, -3.848], [-4.618, 6.531, -2.309], [-6.157, 3.265, -2.309], [-4.618, 2.177, -2.309], [-3.079, 3.265, -2.309], [-7.696, 6.531, -2.309], [-6.157, 7.619, -2.309], [-1.539, 2.177, -2.309], [0.0, 3.265, -2.309], [-6.157, 4.354, -0.77], [-4.618, 5.442, -0.77], [-3.079, 4.354, -0.77], [-1.539, 5.442, -0.77], [-6.157, 8.708, -0.77], [-7.696, 5.442, -0.77], [0.0, 4.354, -0.77], [-1.539, 1.088, -0.77], [-4.618, 6.531, 0.77], [-6.157, 3.265, 0.77], [-4.618, 2.177, 0.77], [-3.079, 3.265, 0.77], [-7.696, 6.531, 0.77], [-6.157, 7.619, 0.77], [-1.539, 2.177, 0.77], [0.0, 3.265, 0.77], [-6.157, 4.354, 2.309], [-4.618, 5.442, 2.309], [-3.079, 4.354, 2.309], [-1.539, 5.442, 2.309], [-9.236, 4.354, 2.309], [-7.696, 5.442, 2.309], [0.0, 4.354, 2.309], [-1.539, 1.088, 2.309], [-4.618, 6.531, 3.848], [-6.157, 3.265, 3.848], [-4.618, 2.177, 3.848], [-3.079, 3.265, 3.848], [-7.696, 6.531, 3.848], [-6.157, 7.619, 3.848], [-1.539, 2.177, 3.848], [0.0, 3.265, 3.848], [-6.156, 4.35, 5.39], [-4.618, 5.439, 5.384], [-3.079, 4.352, 5.39], [-1.539, 5.443, 5.408], [-9.237, 4.354, 5.381], [-7.697, 5.438, 5.382], [0.002, 4.356, 5.394], [-1.538, 1.092, 5.39], [1.538, 2.171, 6.919], [-4.62, 6.526, 6.92], [-6.161, 7.612, 6.908], [-1.535, 2.18, 6.934], [-6.156, 3.259, 6.934], [-3.078, 3.263, 6.931], [0.003, 3.272, 6.939], [-4.618, 2.175, 6.965], [-7.7, 5.425, 8.446], [-0.008, -0.003, 8.436], [-4.616, 5.439, 8.455], [-3.089, 4.348, 8.466], [-6.148, 4.345, 8.47], [-1.535, 1.101, 8.476], [0.009, 4.364, 8.487], [-1.542, 5.433, 8.544], [-6.17, 7.572, 9.934], [1.529, 2.154, 9.984], [-4.62, 6.541, 9.988], [-3.078, 3.243, 9.991], [-6.147, 3.24, 10.019], [0.005, 3.27, 10.016], [-1.525, 2.196, 10.034], [-1.543, 6.501, 10.154], [-7.715, 5.369, 11.434], [3.006, 4.299, 11.447], [-4.639, 5.48, 11.472], [-1.501, 1.092, 11.488], [-3.159, 4.348, 11.483], [-6.116, 4.333, 11.554], [0.119, 4.33, 11.572], [-1.591, 5.387, 12.846], [-7.88, 5.292, 13.441], [-3.268, 3.166, 13.472], [-6.358, 7.452, 13.505], [-4.378, 5.702, 13.55], [-1.242, 1.308, 13.633], [-5.892, 3.42, 13.726], [0.244, 3.498, 13.762], [-6.247, 5.572, 15.501], [-0.135, 5.611, 15.459], [-4.726, 7.784, 15.554], [-1.686, 3.439, 15.488], [-2.704, 5.984, 15.801], [-4.248, 3.818, 15.846], [0.394, 1.689, 15.858], [1.914, 3.908, 15.817], [-0.014, 3.797, 17.625], [-4.616, 5.985, 17.637], [-6.179, 3.814, 17.649], [-1.576, 1.653, 17.62], [-7.194, 6.407, 17.95], [-2.588, 4.238, 17.962], [-4.144, 2.07, 17.935], [-8.748, 4.254, 17.974], [-2.99, 6.366, 19.754], [1.618, 4.182, 19.737], [0.082, 2.012, 19.739], [-4.529, 4.209, 19.765], [-0.95, 4.615, 20.05], [-5.56, 6.799, 20.099], [-7.092, 4.63, 20.093], [-2.493, 2.459, 20.079], [-9.036, 4.54, 21.856], [-4.418, 2.402, 21.896], [-2.887, 4.584, 21.866], [-7.51, 6.758, 21.908], [-3.914, 7.166, 22.218], [0.715, 5.005, 22.148], [-0.84, 2.839, 22.199], [-5.452, 5.015, 22.212]]}, "structure_relaxed_in_r2scan": {"lattice_angstrom": [[3.079, 4.354, 0.0], [-9.236, 4.354, 0.0], [-0.907, -0.1, 36.899]], "species": ["W", "Ir", "Ir", "Ir", "Ir", "W", "Ir", "Ir", "Ir", "Ir", "Ir", "Ir", "Ir", "W", "Ir", "W", "Si", "Si", "C", "Si", "C", "Si", "C", "C", "Si", "C", "Si", "C", "Si", "C", "C", "Si", "Si", "C", "Si", "C", "Si", "C", "Si", "C", "Si", "C", "Si", "C", "Si", "C", "Si", "C", "Si", "C", "Si", "C", "Si", "C", "Si", "C", "Si", "C", "Si", "C", "Si", "C", "Si", "C", "Si", "C", "Si", "C", "Si", "C", "Si", "C", "Si", "C", "Si", "C", "Si", "C", "Si", "C", "Si", "C", "Si", "C", "Si", "C", "Si", "C", "Si", "C", "Si", "C", "Si", "C", "Si", "C", "Si", "Si", "C", "Si", "C", "C", "C", "Si", "C", "Si", "C", "Si", "Si", "C", "Si", "C", "C", "Si", "Si", "C", "C", "C", "Si", "Si", "C", "Si", "C", "C", "Si", "Si", "Si", "Ir", "W", "Ir", "Ir", "W", "Ir", "Ir", "Ir", "Ir", "Ir", "Ir", "W", "Ir", "Ir", "Ir", "W", "Ir", "W", "Ir", "Ir", "Ir", "Ir", "W", "Ir", "Ir", "W", "Ir", "Ir", "Ir", "Ir", "W", "Ir", "Ir", "W", "Ir", "Ir", "Ir", "Ir", "W", "Ir"], "cartesian_positions_angstrom": [[-6.496, 5.071, -12.871], [-0.296, 5.094, -12.998], [-1.877, 2.938, -12.913], [-4.968, 7.237, -12.871], [0.16, 1.132, -12.748], [-2.897, 5.539, -12.443], [-4.458, 3.382, -12.537], [1.661, 3.362, -12.483], [-1.642, 1.226, -10.779], [-4.872, 5.469, -10.711], [-7.604, 5.768, -10.612], [-6.387, 3.316, -10.605], [-1.188, 5.875, -10.584], [-0.152, 3.502, -10.405], [-2.78, 3.7, -10.44], [-5.952, 8.042, -10.331], [-4.612, 6.477, -8.484], [-1.578, 2.131, -8.49], [-6.179, 3.194, -8.444], [-7.662, 6.548, -8.416], [-0.005, 3.238, -8.408], [-4.608, 2.222, -8.402], [-3.048, 3.268, -8.392], [-6.125, 7.636, -8.363], [-6.171, 4.34, -6.97], [-1.536, 1.058, -6.939], [-0.008, 4.352, -6.921], [-4.632, 5.41, -6.936], [-3.068, 4.373, -6.93], [-7.685, 5.447, -6.903], [-1.528, 5.439, -6.907], [0.022, 0.025, -6.897], [-4.621, 6.528, -5.398], [-6.162, 3.261, -5.402], [-1.538, 6.539, -5.384], [-3.077, 3.27, -5.387], [-7.688, 6.54, -5.377], [-6.152, 7.625, -5.376], [-1.544, 2.18, -5.396], [-0.0, 3.261, -5.384], [-6.157, 4.354, -3.848], [-4.618, 5.442, -3.848], [-3.079, 4.354, -3.848], [-1.539, 5.442, -3.848], [-9.236, 4.354, -3.848], [-7.696, 5.442, -3.848], [0.0, 4.354, -3.848], [-1.539, 1.088, -3.848], [-4.618, 6.531, -2.309], [-6.157, 3.265, -2.309], [-4.618, 2.177, -2.309], [-3.079, 3.265, -2.309], [-7.696, 6.531, -2.309], [-6.157, 7.619, -2.309], [-1.539, 2.177, -2.309], [0.0, 3.265, -2.309], [-6.157, 4.354, -0.77], [-4.618, 5.442, -0.77], [-3.079, 4.354, -0.77], [-1.539, 5.442, -0.77], [-6.157, 8.708, -0.77], [-7.696, 5.442, -0.77], [0.0, 4.354, -0.77], [-1.539, 1.088, -0.77], [-4.618, 6.531, 0.77], [-6.157, 3.265, 0.77], [-4.618, 2.177, 0.77], [-3.079, 3.265, 0.77], [-7.696, 6.531, 0.77], [-6.157, 7.619, 0.77], [-1.539, 2.177, 0.77], [0.0, 3.265, 0.77], [-6.157, 4.354, 2.309], [-4.618, 5.442, 2.309], [-3.079, 4.354, 2.309], [-1.539, 5.442, 2.309], [-9.236, 4.354, 2.309], [-7.696, 5.442, 2.309], [0.0, 4.354, 2.309], [-1.539, 1.088, 2.309], [-4.618, 6.531, 3.848], [-6.157, 3.265, 3.848], [-4.618, 2.177, 3.848], [-3.079, 3.265, 3.848], [-7.696, 6.531, 3.848], [-6.157, 7.619, 3.848], [-1.539, 2.177, 3.848], [0.0, 3.265, 3.848], [-6.155, 4.349, 5.388], [-4.618, 5.44, 5.384], [-3.08, 4.351, 5.39], [-1.541, 5.443, 5.41], [-9.237, 4.354, 5.379], [-7.696, 5.438, 5.379], [-0.0, 4.355, 5.394], [-1.539, 1.091, 5.389], [1.536, 2.171, 6.913], [-4.62, 6.526, 6.92], [-6.163, 7.611, 6.906], [-1.537, 2.18, 6.932], [-6.157, 3.258, 6.933], [-3.077, 3.264, 6.931], [0.001, 3.272, 6.939], [-4.617, 2.176, 6.969], [-7.706, 5.424, 8.437], [-0.011, -0.005, 8.434], [-4.617, 5.434, 8.45], [-3.085, 4.349, 8.466], [-6.151, 4.345, 8.468], [-1.534, 1.102, 8.474], [0.01, 4.366, 8.485], [-1.54, 5.434, 8.551], [-6.169, 7.566, 9.931], [1.524, 2.158, 9.962], [-4.618, 6.537, 9.976], [-3.076, 3.255, 9.994], [-6.152, 3.242, 10.017], [0.004, 3.276, 10.019], [-1.526, 2.203, 10.028], [-1.543, 6.511, 10.164], [-7.733, 5.369, 11.402], [3.014, 4.291, 11.435], [-4.649, 5.47, 11.452], [-1.496, 1.078, 11.466], [-3.165, 4.344, 11.489], [-6.134, 4.349, 11.535], [0.113, 4.339, 11.566], [-1.589, 5.465, 12.765], [-7.858, 5.37, 13.393], [-3.273, 3.227, 13.499], [-6.367, 7.5, 13.513], [-4.405, 5.759, 13.52], [-1.254, 1.35, 13.594], [-5.914, 3.481, 13.734], [0.209, 3.566, 13.772], [-6.238, 5.622, 15.513], [-0.131, 5.681, 15.457], [-4.735, 7.847, 15.566], [-1.693, 3.481, 15.5], [-2.716, 6.007, 15.753], [-4.265, 3.857, 15.88], [0.392, 1.743, 15.85], [1.898, 3.952, 15.786], [-0.014, 3.846, 17.638], [-4.604, 6.042, 17.61], [-6.203, 3.892, 17.69], [-1.582, 1.704, 17.622], [-7.198, 6.462, 17.948], [-2.593, 4.277, 17.958], [-4.161, 2.108, 17.918], [-8.76, 4.313, 17.969], [-2.982, 6.414, 19.765], [1.616, 4.22, 19.741], [0.067, 2.063, 19.737], [-4.526, 4.257, 19.766], [-0.953, 4.652, 20.041], [-5.559, 6.839, 20.09], [-7.093, 4.679, 20.095], [-2.513, 2.501, 20.074], [-9.03, 4.55, 21.841], [-4.418, 2.45, 21.932], [-2.876, 4.633, 21.857], [-7.511, 6.775, 21.904], [-3.915, 7.199, 22.223], [0.722, 5.024, 22.104], [-0.851, 2.868, 22.224], [-5.454, 5.034, 22.203]]}}], "notes_on_the_results": {"notes": ["the search could add or remove atoms at the chemical potentials given, as if from a reservoir, and the interface energy includes what that gained; had the two crystals been their only source, with pure elements left over, the same cells would give 2.10 J/m², or less if those elements reacted in turn"]}, "run_times": ["structure search with the learned potential PET-MAD (167 atoms): 867 s on 16 vCPUs (AMD EPYC).", "r²SCAN relaxation in our DFT code (167 atoms): 650 s on 16 vCPUs (Intel Xeon).", "r²SCAN single point in our DFT code (167 atoms): 1,686 s on 16 vCPUs (Intel Xeon)."]}